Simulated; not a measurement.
{"formula": "Er2Au2Sn", "space_group": "P4_2/mnm", "property": "plasma frequency and Fermi velocity", "method": {"name": "r²SCAN", "program": "Our DFT code and BoltzTraP2 26.3.1", "known_error": "In our tests on 28 metals, its plasma frequencies missed the measured ones by 13% in the median and were mostly too high, most of all in the magnets Fe and FeSn, at 1.7 and 2.6 times the measured."}, "notes": ["BoltzTraP2 interpolated the bands from 2197 irreducible k-points. The sums over the Fermi surface are at 300 K, without spin–orbit coupling. The plasma frequency is Drude's, unscreened. All electrons are taken to have one mean free path λ, which isn't calculated. Correlations that make electrons heavier are left out.", "The remaining notes are on the crystal's structure and ground state.", "Er is calculated as trivalent, with its 4f electrons held in the core, so their moment and levels are left out. Its PAW file is pslibrary's, regenerated with an added f projector that was set by agreement with VASP.", "The ground state's values with spin–orbit coupling are our DFT code's without it, plus the changes that VASP finds in r²SCAN, since our DFT code can't add it with our PAW files that hold 4f electrons in the core."], "values": {"plasma_frequency_eV": 3.25, "rms_fermi_velocity_1e5_m_per_s": 5.55, "resistivity_times_mean_free_path_1e-16_ohm_m2": 28.5, "lowest_plasma_frequency_eV": 2.81, "highest_plasma_frequency_eV": 3.99, "resistivity_times_mean_free_path_along_best_axis_1e-16_ohm_m2": 17.9, "resistivity_times_mean_free_path_along_worst_axis_1e-16_ohm_m2": 40.6}, "structure": {"cell": {"a": 7.799, "c": 7.412}, "sites": [["Er", "4f", 0.1578, 0.1578, 0], ["Er", "4g", 0.3177, 0.6823, 0], ["Au", "8j", 0.3719, 0.3719, 0.2237], ["Sn", "4d", 0, 0.5, 0.25]], "relaxed_in": "r²SCAN", "starting_structure": "a measured one from the Crystallography Open Database"}, "ground_state": {"method": "r²SCAN", "program": "our DFT code", "energy_above_hull_meV_per_atom": 38, "magnetic_order_without_4f_moments": "none"}, "notes_on_the_results": {"notes": ["The plasma frequency is 2.81 eV in the ab plane and 3.99 along c, with a root mean square of 3.25. On their own k-mesh, these sums have 0.30 states per eV and atom at the Fermi level.", "The resistivity times λ is 40.6 × 10⁻¹⁶ Ω m² in the ab plane and 17.9 along c, with a harmonic mean of 28.5."]}, "run_times": {"this_property": ["Our DFT code, r²SCAN single point with band energies, 13 runs (20 atoms, 96 k-points): from 15 s (bands at 30 k-points) to 1.7 min (bands at 810 k-points) on 16 vCPUs (AMD EPYC), summing to 14 min.", "BoltzTraP2, band interpolation and Boltzmann transport, 6 runs (20 atoms, 9 bands): from 3 s (30 irreducible k-points) to 32 s (2,197 irreducible k-points) on 4 vCPUs (Intel Xeon), summing to 54 s.", "Together these used 3.7 vCPU-hours."]}}